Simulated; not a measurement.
{"formula": "SrRh2Bi2", "space_group": "P2_1/m", "property": "Bader charges", "method": {"name": "r²SCAN, with Bader's analysis of the density", "program": "our DFT code", "known_error": "In our tests on over 100 crystals, our DFT code's and VASP's mean charges of an element differed by 0.01 e in the median, and by about 0.3 e at most, in perchlorates, where our DFT code's match a calculation with all the electrons."}, "notes": ["Sites are numbered by element in the order of the structure's list, and are given only where an element's atoms differ by 0.05 e or more.", "A Bader charge is not an oxidation state: in a salt it's usually smaller, and in an alloy it also counts how the atoms share the space.", "Our own script averages the atoms' charges, and gives any maximum of the density on a bond between two like atoms of a non-metal or metalloid to those atoms.", "Electrons between the atoms, as in an electride, count as an atom's unless the density has a maximum there.", "The values leave out spin–orbit coupling."], "caution": "The crystal's structure or ground state is in some doubt; see the notes after the results.", "structure": {"cell": {"a": 4.863, "b": 4.756, "c": 10.468, "beta": 92.34}, "sites": [["Sr", "2e", 0.2378, 0.25, 0.2436], ["Rh", "2e", 0.2644, 0.25, 0.6254], ["Rh", "2e", 0.8109, 0.25, 0.004], ["Bi", "2e", 0.2899, 0.25, 0.8824], ["Bi", "2e", 0.7528, 0.25, 0.5027]], "relaxed_in": "r²SCAN", "starting_structure": "a calculated one from the Alexandria database"}, "values": {"mean_charges_e": {"Sr": 1.43, "Rh": -0.74, "Bi": 0.03}, "charges_of_unlike_sites_e": {"Rh1": -0.82, "Rh2": -0.67}, "mean_basin_volumes_Å3": {"Sr": 19.8, "Rh": 23.5, "Bi": 27.1}}, "ground_state": {"method": "r²SCAN", "program": "our DFT code", "energy_above_hull_meV_per_atom": 11, "magnetic_order": "none"}, "notes_on_the_results": {"notes": ["The remaining notes are on the crystal's structure and ground state.", "Learned potentials relaxed some other structures of this formula and put them higher, and DFT didn't calculate them, so one may still be lower."]}, "run_times": {"this_property": ["Our DFT code, r²SCAN single point with Bader charges (10 atoms, 360 k-points): 18 s on 16 vCPUs (AMD EPYC)."]}}